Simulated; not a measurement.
{"formula": "BaNiBiAs", "space_group": "P4/nmm", "property": "electric field gradients and quadrupole couplings", "method": {"name": "r²SCAN+rVV10", "program": "our DFT code", "known_error": "In our tests on 74 crystals, 83 quadrupole couplings of various elements lay typically 10% from the measured ones, and within 25% four times in five, though small ones can be far off."}, "notes": ["The gradients are for atoms at rest. Vzz is the tensor's principal value of largest size. A coupling is the size of eQVzz/h, for the isotope's tabulated quadrupole moment Q (Stone, IAEA, INDC(NDS)-0833, 2021, and for Bi arXiv:2503.19488). The gradients are calculated with harder PAW data than usual, which can change the gradients at elements other than Bi by about a tenth.", "Spin–orbit coupling is left out, which can move the gradients at and beside Bi. In our tests it moved some heavy elements' by next to nothing, and Bi's in Bi₂Se₃ by over half.", "The gradient at Ni is less sure than the known error says. In our repeats of gradients over 0.3 × 10²¹ V/m² that passed our other checks, our DFT code's and VASP's sizes differed by over a quarter at 17 of 48 sites of Ni and 12 of 44 of Ir, against 4% of all others."], "caution": "Some of these results are doubtful; see the notes after them.", "structure": {"origin_choice": 2, "cell": {"a": 4.344, "c": 11.298}, "sites": [["Ba", "2c", 0.25, 0.25, 0.2321], ["Ni", "2a", 0.75, 0.25, 0], ["Bi", "2b", 0.75, 0.25, 0.5], ["As", "2c", 0.25, 0.25, 0.9093]], "relaxed_in": "r²SCAN+rVV10", "starting_structure": "a calculated one from the Alexandria database"}, "values": {"sites": {"Ba": {"Vzz_1e21_V_per_m2": -4.82, "asymmetry": 0.0, "isotope": "137Ba", "quadrupole_coupling_size_MHz": 27.5, "highest_NQR_line_MHz": 13.8}, "Ni": {"Vzz_1e21_V_per_m2": -0.69, "asymmetry": 0.0, "isotope": "61Ni", "quadrupole_coupling_size_MHz": 2.69, "highest_NQR_line_MHz": 1.34}, "Bi": {"Vzz_1e21_V_per_m2": -90.1, "asymmetry": 0.0, "Vzz_axis": "along c", "isotope": "209Bi", "quadrupole_coupling_size_MHz": 920, "highest_NQR_line_MHz": 153}, "As": {"Vzz_1e21_V_per_m2": 0.48, "asymmetry": 0.0, "isotope": "75As", "quadrupole_coupling_size_MHz": 3.61, "highest_NQR_line_MHz": 1.81}}}, "ground_state": {"method": "r²SCAN+rVV10", "program": "our DFT code", "energy_above_hull_meV_per_atom": 83, "magnetic_order": "none"}, "notes_on_the_results": {"notes": ["By Löwdin's projections, Bi's p orbital along the axis of Vzz holds 1.40 electrons, and the two across it 0.97 each on average. These counts move charge from anions to cations, so they compare only between sites with like neighbours, and to about 0.03 electron. In our tests such counts followed large changes of a gradient, but not always those of about 10%.", "At Ba, Ni and As, a coarser mesh of k-points may change the gradient by up to a quarter, or by 0.04 × 10²¹ V/m² where it is small."]}, "run_times": {"this_property": ["Our DFT code, r²SCAN+rVV10 single point with electric field gradients, 2 runs (8 atoms, 800 eV cutoff): 36 s (864 k-points) and 93 s (1,960 k-points) on 16 vCPUs (AMD EPYC).", "Our DFT code, r²SCAN+rVV10 single point (8 atoms, 384 k-points): 22 s on 4 vCPUs (AMD EPYC).", "Together these used 36 vCPU-minutes."]}}